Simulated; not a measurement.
{"formula": "Ba2(CN2)F2", "space_group": "P-3m1", "property": "refractive index and optical absorption", "method": {"name": "r²SCAN by independent particles, moved to HSE06's gap, without excitons, local fields, phonons or spin–orbit coupling", "program": "dft", "known_error": "In our tests on 54 crystals with direct gaps over 1.2 eV, it missed the refractive index measured below the gap by 3% on average, while Abbe numbers were about a quarter too high, and absorption near the edge was often only half the measured."}, "notes": ["Local fields, which are strong in a molecule or a molecular ion, would lower the index most along its bonds, and can halve the birefringence.", "The onsets rest on HSE06's gap, which is too narrow in such halides, and leave out excitons, which lower a real edge and so take back part of that error. In our tests on five, that gap lay from 1.5 eV under the measured edge of absorption to 0.3 above it.", "The remaining notes are on the crystal's structure and ground state.", "The gap in r²SCAN is typically 20 to 30% too narrow, by our tests."], "values": {"refractive_index_at_long_wavelengths": 1.67, "electronic_permittivity": 2.79, "refractive_index_at_589_nm": 1.7, "refractive_index_at_589_nm_by_polarisation": {"across c": 1.59, "along c": 1.88}, "birefringence_at_long_wavelengths": 0.262, "birefringence_at_589_nm": 0.286, "abbe_number": 40, "onset_of_direct_absorption_at_1_per_μm_eV": 5.51, "onset_above_band_gap_eV": 0.82, "onset_of_direct_absorption_at_10_per_μm_eV": 5.64, "direct_absorption_at_589_nm_per_μm": 0, "efficiency_of_an_ideal_solar_cell_0.5_μm_thick_by_direct_absorption_percent": 0.0}, "structure": {"cell": {"a": 4.349, "c": 8.614}, "sites": [["Ba", "2d", "1/3", "2/3", 0.2908], ["C", "1a", 0, 0, 0], ["N", "2c", 0, 0, 0.143], ["F", "2d", "1/3", "2/3", 0.5984]], "relaxed_in": "r²SCAN", "starting_structure": "a calculated one, made by putting other elements into a structure from the Materials Project or the Crystallography Open Database and relaxing it with the learned potential PET-OMat"}, "ground_state": {"method": "r²SCAN", "program": "dft", "energy_above_hull_meV_per_atom": 6, "magnetic_order": "none"}, "notes_on_the_results": {"notes": ["Every transition is moved up by 0.87 eV, which makes the least direct gap 4.81 eV, as in HSE06. The band gap in HSE06 is 4.70 eV, and without phonons nothing is absorbed between the two.", "The transition across r²SCAN's least direct gap, at Γ, is forbidden or nearly so: its Kane energy 2|p|²/m is under 0.01 eV. The first transition at that point whose mean Kane energy is 1 eV or more lies 2.15 eV higher.", "Direct absorption that is under 1 per μm, but can still matter in a thick piece, begins at the least direct gap of 4.81 eV.", "The polarisations' onsets lie close together: their spread, from where one reaches 1 per μm to where all do, is 0.07 eV.", "Up to 12 eV, the mean ε₂, smoothed, has peaks of 1.1 at 5.7 eV, 4.2 at 6.9 eV, 2.3 at 8.4 eV and 2.4 at 9.9 eV."]}, "run_times": {"this_property": ["HSE06 single point with band energies (7 atoms, 75 k-points, bands at 5 k-points): 12 s on 16 vCPUs (AMD EPYC).", "r²SCAN single point with independent-particle optics, 2 runs (7 atoms, 196 k-points): 8 s (1 k-point for the optics, 25 empty bands) and 4.3 min (38 empty bands) on 4 vCPUs (AMD EPYC).", "Together these used 21 vCPU-minutes."]}}